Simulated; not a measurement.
{"formula": "Na2Tl2MnO6", "space_group": "C2/m", "property": "orbital make-up of the electronic states", "method": {"name": "r²SCAN, with Löwdin's projections of the states", "program": "our DFT code", "known_error": "In our tests on 61 crystals, our DFT code and VASP agreed within 0.05 eV on a centre and 1 point on a share nine times in ten, but another choice of orbitals often changes a share by 10 to 60% of itself, and typically moves a centre by 0.1 eV, or by 0.3 for an early metal's d and 0.7 for a metal's p."}, "notes": ["Our DFT code projects the states on free atoms' orbitals, made orthogonal by Löwdin's method, and our own script averages over energy, so counts and shares are approximate.", "A shell's centre is the mean energy of the middle 80% of its filled states, over all its element's atoms, and its marks are the means around their 10% and 90% points. Its count includes its share of the bonds, so a formally empty shell has one too.", "What a shell has below the lowest energy that is counted, as in the 2s bands of N, O and F, is left out, so its count can be short.", "Energies are from the valence-band top, and states are counted down to −12 eV, or −17 for Tl 6s. A shell may have gaps between its marks, so its centre is a mean and needn't be a level. Weight in a distant band can pull a mark far out, and the centre too.", "The shares of the highest filled and the lowest empty state are means over any states that are degenerate with them. Those within 0.3 eV can differ, since a flatter band nearby can outweigh that state.", "The rest of the states lies in shells that aren't named, such as most elements' outer s, or in no orbital, as between the atoms. Most metals' empty p shells aren't projected on, so their neighbours' counts and shares take in part of that weight.", "These states are calculated without spin–orbit coupling, which would split Tl 6p.", "The remaining notes are on the crystal's structure and ground state.", "r²SCAN can choose the wrong magnetic order, or give one to a crystal that really has none."], "caution": "The crystal's structure or ground state is in some doubt; see the notes after the results.", "structure": {"cell": {"a": 5.655, "b": 9.542, "c": 5.775, "beta": 107.58}, "sites": [["Na", "4g", 0, 0.1592, 0], ["Tl", "4h", 0, 0.3359, 0.5], ["Mn", "2c", 0, 0, 0.5], ["O", "4i", 0.2184, 0, 0.3035], ["O", "8j", 0.2012, 0.146, 0.6996]], "relaxed_in": "r²SCAN", "starting_structure": "a calculated one from the Alexandria database"}, "values": {"filled_shells": {"Tl 6s": {"electrons_per_atom": 0.8, "centre_eV": -5.23, "lower_mark_eV": -5.9, "upper_mark_eV": -2.7}, "Tl 6p": {"electrons_per_atom": 0.7, "centre_eV": -3.03, "lower_mark_eV": -5.2, "upper_mark_eV": -1.1}, "Mn 3d": {"electrons_per_atom": 4.8, "centre_eV": -2.95, "lower_mark_eV": -4.8, "upper_mark_eV": -0.8}, "O 2p": {"electrons_per_atom": 5.0, "centre_eV": -2.11, "lower_mark_eV": -4.7, "upper_mark_eV": -0.4}}, "shares_within_0.3_eV_of_the_valence_band_top_percent": {"O 2p": 90, "Mn 3d": 3, "Tl 6p": 1, "the rest": 6}, "shares_within_0.3_eV_of_the_conduction_band_bottom_percent": {"O 2p": 29, "Tl 6s": 23, "Mn 3d": 20, "Tl 6p": 1, "the rest": 26}, "shares_of_the_highest_filled_state_percent": {"O 2p": 90, "Mn 3d": 5, "the rest": 5}, "shares_of_the_lowest_empty_state_percent": {"O 2p": 27, "Tl 6s": 22, "Mn 3d": 17, "Tl 6p": 1, "the rest": 33}}, "ground_state": {"method": "r²SCAN", "program": "our DFT code", "energy_above_hull_meV_per_atom": 76, "magnetic_order": "antiferromagnetic"}, "notes_on_the_results": {"notes": ["The remaining notes are on the crystal's structure and ground state.", "A non-collinear magnetic order, of which none was calculated, is likely to be lower.", "Without a U, the gap in r²SCAN of a compound with moments on an open d shell can be several times too narrow."]}, "run_times": {"this_property": ["Our DFT code, r²SCAN single point with density of states (22 atoms, 80 k-points, 640-point k-mesh for the density of states, spin-polarised): 2.3 min on 16 vCPUs (Intel Xeon)."]}}